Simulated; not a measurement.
{"formula": "Cs2Fe2P3O8F7", "space_group": "Aea2", "property": "relaxed structure and formation energy", "method": {"name": "r²SCAN+U (U = 2.5 eV on Fe)", "program": "dft", "known_error": "On oxides and halides with a U in our tests, it missed measured formation enthalpies by 0.03 eV per atom and volumes by 1% on average. Its competing phases and elements may have used any of our builds. Put on one zero, their energies agreed within 0.13 meV per atom in nine of ten, but about one magnetic run in fifty ended in another state."}, "notes": ["The hull is built from a list of measured and predicted phases of these elements, in the same method. Most of those were relaxed by a learned potential and then loosely by DFT, which in a few left the potential's cell as it was.", "The energies of the metals with a U, and of O₂, F₂ and Cl₂, each have a shift that is fitted to measured formation enthalpies.", "In our tests on fluorides of Cr and Co, the method favoured the metal's higher valence by about 0.2 eV per metal atom, which bears on the energy above the hull.", "A label such as P1 counts that element's sites, in the structure's order.", "The formation energy is relative to bcc Cs, Fe's fitted energy, black P (measured enthalpies usually start from red P or else from white P, which lies higher), O₂'s fitted energy and F₂'s fitted energy.", "Our list of phases has no other structure of this formula, so none was compared.", "In our tests on oxides, the gap in r²SCAN with a U missed measured ones by 0.5 eV on average, and was about as often too wide as too narrow.", "r²SCAN+U can choose the wrong magnetic order, or give one to a crystal that really has none."], "values": {"formation_energy_eV_per_atom": -2.61, "energy_above_hull_meV_per_atom": 10, "band_gap_eV": 3.02, "gap_is_direct": true, "least_direct_gap_eV": 3.02, "density_g_per_cm3": 3.48, "volume_Å3_per_atom": 15.86, "magnetic_order": "antiferromagnetic", "kind_of_order_is_decided_in_this_method": true, "net_moment_μB_per_formula_unit": 0.0, "dimensions_of_bonding": 3, "is_polar": true, "nearest_neighbours_Å": {"P–O": 1.48, "P–F": 1.55, "Fe–F": 1.87, "Cs–F": 3.07}, "neighbours": {"Cs": "8 F at 3.07 to 3.55 Å and 4 O at 3.07 to 3.65 Å [1 more O at 3.93 Å]", "Fe": "2 F at 1.87 and 2.02 Å and 4 O at 1.96 to 2.06 Å [FeF₂O₄ octahedron, angles 83 to 104°]", "P1": "2 O at 1.48 Å and 2 F at 1.55 Å", "P2": "3 O (1 at 1.50 and 2 at 1.51 Å) and 1 F at 1.58 Å", "O1, O3 and O4": "1 P at 1.48 to 1.51 Å, 1 Fe at 1.96 to 2.06 Å (P–O–Fe 134 to 149°) and 1 Cs at 3.37 to 3.65 Å", "O2": "1 P at 1.51 Å, 1 Fe at 2.01 Å (P–O–Fe 142°) and 1 Cs at 3.07 Å", "F1": "2 Fe at 2.02 Å (150° apart) and 2 Cs at 3.07 Å", "F2": "1 Fe at 1.87 Å and 3 Cs (1 at 3.21, 1 at 3.23 and 1 at 3.32 Å)", "F3 and F4": "1 P at 1.55 to 1.58 Å and 2 Cs at 3.08 to 3.55 Å"}, "shortest_distances_of_other_pairs_Å": {"Cs–Fe": 3.84, "Fe–Fe": 3.91, "Cs–P": 4.04}, "lowest_mixture_of_other_formulas": [{"formula": "CsFeP2O7", "space_group": "P2_1/c", "share_of_atoms": 0.571, "formation_energy_eV_per_atom": -2.403, "structure_is_from": "the Materials Project"}, {"formula": "CsPF6", "space_group": "R-3m", "share_of_atoms": 0.26, "formation_energy_eV_per_atom": -3.056, "structure_is_from": "the Materials Project"}, {"formula": "FeF3", "space_group": "R-3c", "share_of_atoms": 0.13, "formation_energy_eV_per_atom": -2.638, "structure_is_from": "the Materials Project"}, {"formula": "CsFeF4", "space_group": "P4/nmm", "share_of_atoms": 0.039, "formation_energy_eV_per_atom": -2.847, "structure_is_from": "the Materials Project"}], "energy_above_that_mixture_meV_per_atom": 10}, "structure": {"cell": {"a": 11.786, "b": 8.37, "c": 14.15}, "sites": [["Cs", "8b", 0.161, 0.1309, 0], ["Fe", "8b", 0.0653, 0.2856, 0.3115], ["P", "4a", 0, 0, 0.626], ["P", "8b", 0.1704, 0.421, 0.7686], ["O", "8b", 0.0191, 0.3468, 0.1755], ["O", "8b", 0.0892, 0.3146, 0.822], ["O", "8b", 0.1316, 0.0918, 0.2559], ["O", "8b", 0.2098, 0.4103, 0.3049], ["F", "4a", 0, 0, 0.8483], ["F", "8b", 0.0907, 0.2601, 0.441], ["F", "8b", 0.0994, 0.0178, 0.5551], ["F", "8b", 0.1758, 0.356, 0.6637]], "relaxed_in": "r²SCAN+U (U = 2.5 eV on Fe)", "before_relaxation": {"source": "a calculated one from the Materials Project", "space_group": "Aea2", "cell": {"a": 11.969, "b": 8.471, "c": 14.364}, "sites": [["Cs", "8b", 0.1575, 0.1336, 0], ["Fe", "8b", 0.067, 0.2866, 0.3072], ["P", "4a", 0, 0, 0.6214], ["P", "8b", 0.1692, 0.4194, 0.7667], ["O", "8b", 0.0256, 0.349, 0.1701], ["O", "8b", 0.0865, 0.3124, 0.8168], ["O", "8b", 0.1322, 0.0901, 0.2543], ["O", "8b", 0.2131, 0.4051, 0.3048], ["F", "4a", 0, 0, 0.841], ["F", "8b", 0.0884, 0.2641, 0.4369], ["F", "8b", 0.098, 0.0251, 0.5499], ["F", "8b", 0.177, 0.3562, 0.6611]]}}, "notes_on_the_results": {"notes": ["DFT reaches this structure both by itself and after a learned potential has taken the relaxation's first steps. No distortion of lower symmetry was looked for, except any that an order of spins or orbitals brings, so the crystal may be unstable against one.", "Through its 4 O and 2 F, Fe shares corners with 1 Fe (Fe–F–Fe 150°) and 4 P. Through its 2 O and 2 F, P1 shares corners with 2 Fe. Through its 3 O and 1 F, P2 shares corners with 3 Fe. That count leaves out Cs.", "The relaxed crystal is itself among the listed phases, one from the Materials Project, and the Materials Project or the COD lists a sample in its space group.", "Occupations of the d shells' natural orbitals, out of 1 for each spin, with U = 2.5 eV on Fe: Fe, majority 0.99 × 5 and minority 0.21, 0.20, 0.09 × 2, 0.08.", "The band gap is direct, at the zone-boundary point k = (0.5, 0, 1). The valence bands are as high at the zone-boundary point k = (0.5, 0, 0), to within 0.01 eV. Here k is in the reciprocal axes of the conventional cell."]}, "run_times": {"relaxation_and_ground_state": ["The learned potential PET-OMat, first guess at the structure, which DFT may not use (44 atoms): 13 s on 4 vCPUs (AMD EPYC).", "r²SCAN+U single point, 17 runs (spin-polarised): from 18 s (44 atoms, 18 k-points, light settings) to 67 s (44 atoms, 60 k-points) on 16 vCPUs (AMD EPYC), summing to 8.2 min.", "r²SCAN+U single point (44 atoms, 18 k-points, light settings): 43 s on 4 vCPUs (AMD EPYC).", "r²SCAN+U relaxation, 2 runs (44 atoms, spin-polarised): 35 s (16 k-points, 6 steps) and 49 s (18 k-points, 7 steps) on 16 vCPUs (AMD EPYC).", "r²SCAN+U single point with band energies, 2 runs (44 atoms, 60 k-points, spin-polarised): 2.1 min (bands at 29 k-points) and 2.5 min (bands at 59 k-points) on 16 vCPUs (AMD EPYC).", "Together these used 3.8 vCPU-hours."]}}